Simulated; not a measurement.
{"formula": "Pt2VSe3", "space_group": "P2_1/m", "property": "relaxed structure and formation energy", "method": {"name": "r²SCAN+rVV10", "program": "our DFT code", "known_error": "On layered crystals in our tests, it missed measured formation enthalpies by 0.08 eV per atom and volumes by 1.9% on average. Its competing phases and elements may have used any of our builds. Put on one zero, their energies agreed within 0.13 meV per atom in nine of ten, but about one magnetic run in fifty ended in another state."}, "notes": ["The values with spin–orbit coupling rest on a further run, with no atom moved and the spins started along c. All the others leave it out. In our tests on six compounds, our DFT code and VASP differed by 0.01 eV per atom on average in the coupling's effect on the formation energy.", "The hull is built from a list of measured and predicted phases of these elements, in the same method. Most of those were relaxed by a learned potential and then loosely by DFT, which in a few left the potential's cell as it was.", "In our tests the cohesive energies of 22 transition metals missed by 0.4 eV per atom on average, and a compound carries its elements' errors in proportion.", "The states at the Fermi level are averaged over about 0.1 eV.", "A label such as Pt1 counts that element's sites, in the structure's order.", "The formation energy is relative to fcc Pt, bcc V and trigonal Se.", "Our list of phases has no other structure of this formula, so none was compared.", "Without a U, r²SCAN+rVV10 can turn an insulating sulfide or selenide with moments into a metal, as r²SCAN did GaV₄S₈ in our tests, though most such metals had no gap in HSE06 either.", "r²SCAN+rVV10 can give a metal moments that are too large, or that the real one lacks, and can choose the wrong order."], "caution": "Some of these results are doubtful; see the notes after them.", "structure": {"cell": {"a": 7.205, "b": 3.577, "c": 10.526, "beta": 112.66}, "sites": [["Pt", "2e", 0.0767, 0.25, 0.4389], ["Pt", "2e", 0.5032, 0.25, 0.0948], ["V", "2e", 0.2641, 0.25, 0.705], ["Se", "2e", 0.6302, 0.25, 0.8089], ["Se", "2e", 0.674, 0.25, 0.4752], ["Se", "2e", 0.8788, 0.25, 0.1829]], "relaxed_in": "r²SCAN+rVV10", "before_relaxation": {"source": "a guess, made by putting other elements into a known structure and scaling its cell", "space_group": "P2_1/m", "cell": {"a": 7.296, "b": 3.607, "c": 10.333, "beta": 108.02}, "sites": [["Pt", "2e", 0.0589, 0.25, 0.4369], ["Pt", "2e", 0.5984, 0.25, 0.0882], ["V", "2e", 0.2175, 0.25, 0.7044], ["Se", "2e", 0.5651, 0.25, 0.8391], ["Se", "2e", 0.7137, 0.25, 0.4721], ["Se", "2e", 0.9481, 0.25, 0.1884]]}}, "values": {"formation_energy_eV_per_atom": -0.376, "energy_above_hull_meV_per_atom": 258, "cohesive_energy_eV_per_atom": 4.59, "band_gap_eV": 0.0, "states_at_fermi_level_per_eV_per_atom": 0.48, "unenhanced_sommerfeld_coefficient_mJ_per_K2_per_mol_of_atoms": 1.13, "density_g_per_cm3": 9.0, "volume_Å3_per_atom": 20.86, "magnetic_order": "antiferromagnetic", "kind_of_order_is_decided_in_this_method": true, "net_moment_μB_per_formula_unit": 0.0, "formation_energy_with_spin_orbit_eV_per_atom": -0.364, "band_gap_with_spin_orbit_eV": 0.0, "states_at_fermi_level_with_spin_orbit_per_eV_per_atom": 0.47, "dimensions_of_bonding": 2, "is_polar": false, "nearest_neighbours_Å": {"Pt–Se": 2.43, "V–Se": 2.44}, "neighbours": {"Pt1": "3 Se (2 at 2.45 and 1 at 2.52 Å), 3 V (1 at 2.60 and 2 at 2.94 Å) and 2 Pt at 2.68 Å [1 more Se at 3.07 Å]", "Pt2": "3 Se (2 at 2.43 and 1 at 2.50 Å), 2 Pt at 2.67 Å and 2 V at 2.78 Å", "V": "5 Se (1 at 2.44, 2 at 2.57 and 2 at 2.77 Å) and 5 Pt (1 at 2.60, 2 at 2.78 and 2 at 2.94 Å)", "Se1": "2 Pt at 2.43 Å and 1 V at 2.44 Å", "Se2": "2 Pt at 2.45 Å (94° apart) and 2 V at 2.77 Å", "Se3": "2 Pt at 2.50 and 2.52 Å and 2 V at 2.57 Å"}, "shortest_distances_of_other_pairs_Å": {"V–V": 3.58}, "lowest_mixture_of_other_formulas": [{"formula": "Pt5Se4", "space_group": "P2_1/c", "share_of_atoms": 0.583, "formation_energy_eV_per_atom": -0.362, "structure_is_from": "the Materials Project"}, {"formula": "V3Se4", "space_group": "C2/m", "share_of_atoms": 0.389, "formation_energy_eV_per_atom": -1.055, "structure_is_from": "the Materials Project"}, {"formula": "PtSe2", "space_group": "P-3m1", "share_of_atoms": 0.028, "formation_energy_eV_per_atom": -0.443, "structure_is_from": "the Materials Project"}], "energy_above_that_mixture_meV_per_atom": 258}, "notes_on_the_results": {"notes": ["DFT reaches this structure both by itself and after a learned potential has taken the relaxation's first steps. No distortion of lower symmetry was looked for, except any that an order of spins or orbitals brings, so the crystal may be unstable against one.", "The crystal's relaxation moved far from the starting structure.", "Through its 3 Se, Pt1 shares an edge with 1 V, and corners with 3 Pt (Pt–Se–Pt 94 to 119°) and 4 V. Through its 3 Se, Pt2 shares edges with 2 V, and corners with 3 Pt (Pt–Se–Pt 95 to 119°). Through its 5 Se, V shares edges with 3 Pt and 2 V, and corners with 4 Pt.", "The strongest bonds, judged by their lengths, form layers, and the shortest contact between those is Se–Se at 3.28 Å."]}, "run_times": {"relaxation_and_ground_state": ["The learned potential PET-OMat, first guess at the structure, which DFT may not use (12 atoms): 9 s on 4 vCPUs (AMD EPYC).", "Our DFT code, r²SCAN+rVV10 single point, 2 runs (12 atoms, 48 k-points, spin-polarised): 22 to 25 s each on 4 vCPUs (AMD EPYC).", "Our DFT code, r²SCAN+rVV10 single point, 17 runs (light settings): from 8 s (12 atoms, 168 k-points) to 89 s (24 atoms, 96 k-points, spin-polarised) on 16 vCPUs, summing to 9.6 min.", "Our DFT code, r²SCAN+rVV10 relaxation, 7 runs (spin-polarised): from 35 s (12 atoms, 336 k-points, 2 steps) to 2.8 min (24 atoms, 198 k-points, 5 steps) on 16 vCPUs, summing to 8.9 min.", "Our DFT code, r²SCAN+rVV10 single point with band energies (24 atoms, 198 k-points, bands at 159 k-points, spin-polarised): 2.2 min on 16 vCPUs (AMD EPYC).", "Our DFT code, r²SCAN+rVV10 single point with density of states (24 atoms, 42 k-points, 336-point k-mesh for the density of states, spin-polarised): 57 s on 16 vCPUs (AMD EPYC).", "Our DFT code, r²SCAN+rVV10+SOC single point with density of states (24 atoms, 42 k-points, 336-point k-mesh for the density of states): 2.7 min on 16 vCPUs (AMD EPYC).", "Together these used 6.6 vCPU-hours."]}}